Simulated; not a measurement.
{"formula": "SrMg2V2O8", "space_group": "I4_1cd", "property": "spontaneous polarisation and its reversal", "method": {"name": "r²SCAN, by the Berry phase along a path from a relaxed non-polar structure, at 0 K", "program": "The DFT code, with our own scripts for that structure, the path, the branch and the barrier", "known_error": "In our tests on 22 ferroelectric phases, the polarisation at 0 K was typically 28% from the one measured at finite temperature and usually too high, by half or more in all five with barriers under 5 meV per atom. At worst it was 6.6 times the measured one in SrBi₂Ta₂O₉ and 3.5 times in Sn₂P₂S₆, or 1.9 and 2.3 times other published values, which we took up only after seeing those misses. No measurement tests the barrier or the field."}, "notes": ["The polarisation is the change from the reference, a non-polar structure halfway to the reversed crystal, on the one branch that the Berry phase follows over 6 points of a path from there to the crystal, which are interpolated and not relaxed. It is the charge that this route carries, and one that moves other atoms, or turns whole molecules, can give another size or the opposite sign.", "The reference was relaxed with its symmetry held, and is given with its own axes, origin and order of sites.", "The shifts of the crystal's sites run from the reference to the crystal, and are measured from the mean of the O atoms.", "The reference is the top of the path. Another route could be easier.", "The ideal field comes from the path's steepest slope of the energy against the polarisation, with the whole crystal turning over at once. Real crystals switch at far lower fields, by moving the walls between domains, if they don't break down first.", "The search went on to far references, which take a large shear, or a shift of over 1.2 Å for some atom or 0.56 Å as a root mean square.", "Of four far references that were found, DFT was given only the two that a learned potential, PET-OMat, chose after relaxing each itself. No value here is the potential's.", "References were sought only in the crystal's primitive cell. An antipolar order that needs a larger cell wasn't tried, and could lie far lower, even below the crystal.", "The remaining notes are on the crystal's structure and ground state.", "In our tests on thirteen oxides of pentavalent V, the gap in r²SCAN was from 13% narrower than the measured one to 30% wider, and more often wider."], "values": {"spontaneous_polarisation_μC_per_cm2": 7.9, "switching_barrier_upper_bound_meV_per_atom": 1.0, "polar_well_depth_upper_bound_meV_per_atom": 1.0, "ideal_switching_field_upper_bound_MV_per_cm": 2.7, "its_components_along_the_axes_μC_per_cm2": {"c": -7.9}, "quanta_between_branches_μC_per_cm2": {"c": 21.4}, "shifts_along_the_polarisation_Å": {"Sr": 0.29, "Mg": 0.02, "V": -0.03, "O1": 0.0, "O2": 0.0, "O3": 0.0, "O4": 0.0}, "reference_band_gap_eV": 3.98, "reference_energy_above_the_crystal_meV_per_atom": 1.0, "reference_structure": {"space_group": "I4_1/acd", "origin_choice": 2, "cell": {"a": 12.235, "c": 8.43}, "sites": [["Sr", "8a", 0, 0.25, 0.375], ["Mg", "16f", 0.1674, 0.4174, 0.125], ["V", "16e", 0.0806, 0, 0.25], ["O", "32g", 0.0015, 0.0911, 0.6566], ["O", "32g", 0.1584, 0.0744, 0.3834]]}}, "structure": {"cell": {"a": 12.23, "c": 8.446}, "sites": [["Sr", "8a", 0, 0, 0], ["Mg", "16b", 0.1662, 0.1688, 0.2825], ["V", "16b", 0.0807, 0.2604, 0.9129], ["O", "16b", 0.001, 0.1723, 0.3165], ["O", "16b", 0.0024, 0.3538, 0.5032], ["O", "16b", 0.157, 0.1821, 0.043], ["O", "16b", 0.16, 0.3305, 0.7763]], "relaxed_in": "r²SCAN", "starting_structure": "a calculated one from the Materials Cloud three-dimensional crystals database, as copied in the data set Massive Atomic Diversity"}, "ground_state": {"method": "r²SCAN", "program": "dft", "energy_above_hull_meV_per_atom": 0, "magnetic_order": "none"}, "notes_on_the_results": {"notes": ["The path has a gap at every point that was calculated.", "A far one, in space group P4_2/nnm, lies 1132 meV per atom above the crystal. It gives no polarisation, since it has no gap, or one under 0.15 eV, in r²SCAN (whose gaps are usually too narrow).", "A far one, in space group P4_2/nnm, lies 1445 meV per atom above the crystal. It gives no polarisation, since it has no gap, or one under 0.15 eV, in r²SCAN (whose gaps are usually too narrow)."]}, "run_times": {"this_property": ["r²SCAN relaxation, 7 runs (52 atoms): from 14 s (3×3×3 k-mesh, 5 steps) to 41 s (4×4×4 k-mesh, 5 steps) on 16 vCPUs (AMD EPYC), summing to 3.4 min.", "r²SCAN single point (52 atoms, 81 k-points): 16 s on 16 vCPUs (AMD EPYC).", "r²SCAN single point with band energies, 3 runs (52 atoms, 3×3×3 k-mesh): from 10 s (bands at 7 k-points) to 19 s (bands at 26 k-points) on 16 vCPUs (AMD EPYC), summing to 45 s.", "r²SCAN single point with Berry-phase polarisation, 6 runs (52 atoms, 3×3×3 k-mesh): 35 to 44 s each on 4 vCPUs (AMD EPYC), summing to 4.1 min.", "The learned potential PET-OMat, screening of polarisation-switching paths (52 atoms, 4 paths): 77 s on 4 vCPUs (AMD EPYC).", "Together these used 93 vCPU-minutes."]}}